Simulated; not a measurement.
{"formula": "Ba2Cu(AsO4)2", "space_group": "C2/m", "property": "band gap and magnetic moments under pressure", "method": {"name": "r²SCAN, from cells of slightly less and more volume with the shape and atoms relaxed, at 0 K", "program": "dft", "known_error": "In our tests of r²SCAN on nine mostly stiff crystals without moments, the gap's dE/d ln V was on average 1.0 eV from the measured one and its dE/dP 7 meV per GPa, though a soft crystal's error per GPa can be many times that, and those tests say nothing of a magnet's slopes."}, "notes": ["The remaining notes are on the crystal's structure and ground state.", "r²SCAN can choose the wrong magnetic order, or give one to a crystal that really has none."], "caution": "Some of these results are doubtful; see the notes after them.", "structure": {"cell": {"a": 12.417, "b": 5.323, "c": 7.095, "beta": 106.93}, "sites": [["Ba", "4i", 0.3266, 0, 0.283], ["Cu", "2a", 0, 0, 0], ["As", "4i", 0.3667, 0, 0.7978], ["O", "4i", 0.2337, 0, 0.6473], ["O", "4i", 0.4567, 0, 0.6641], ["O", "8j", 0.1212, 0.2443, 0.0507]], "relaxed_in": "r²SCAN", "starting_structure": "a calculated one, made by putting other elements into a structure from the Materials Project or the Crystallography Open Database and relaxing it with the learned potential PET-OMat"}, "values": {"gap_slope_with_pressure_meV_per_GPa": 6.8, "gap_slope_with_log_volume_eV": -0.39, "least_direct_gap_slope_with_log_volume_eV": -0.6, "log_moment_slope_with_log_volume": 0.05, "hydrostatic_bulk_modulus_GPa": 56.6}, "ground_state": {"method": "r²SCAN", "program": "dft", "energy_above_hull_meV_per_atom": 5, "band_gap_eV": 1.88, "magnetic_order": "antiferromagnetic"}, "notes_on_the_results": {"notes": ["With 2% less and more volume (steps of 0.02 in ln V), and the shape and atoms relaxed, in the same magnetic order, the pressure changes by +1.19 and −1.07 GPa, which is a bulk modulus of 56.6 GPa. Each 1% of volume changes a by 0.31%, b by 0.20% and c by 0.48%, and the angles too.", "The r²SCAN gap changes by +7 meV when squeezed and by −8 meV when stretched, so dE/d ln V is −0.39 eV and dE/dP is 6.8 meV per GPa.", "The least direct gap changes by +12 meV when squeezed and by −12 meV when stretched, so its dE/d ln V is −0.60 eV and its dE/dP is 10.5 meV per GPa.", "The integral of the spin density's size, which is 0.08 μB per atom, changes by −0.10% when squeezed and by +0.10% when stretched, so d ln m/d ln V is 0.05.", "A slope of under 1 eV in the volume is within the method's error, so even its sign is unsure.", "The remaining notes are on the crystal's structure and ground state.", "Without a U, the gap in r²SCAN of a compound with moments on an open d shell can be several times too narrow."]}, "run_times": {"this_property": ["r²SCAN relaxation in a fixed cell, 9 runs (26 atoms, 112 k-points, spin-polarised): from 67 s (3 steps) to 1.9 min (6 steps) on 16 vCPUs (AMD EPYC), summing to 13 min.", "r²SCAN single point with band energies, 3 runs (26 atoms, 112 k-points, bands at 53 k-points, spin-polarised): 53 to 67 s each on 16 vCPUs (AMD EPYC), summing to 3.0 min.", "Together these used 4.3 vCPU-hours."]}}